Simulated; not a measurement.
{"title": "A matched pair for the selective deposition of Mo: MoCl₅, with no inhibitor, on Mo(110) and on fluorinated SiO₂", "precursor": "MoCl₅ [molybdenum pentachloride]", "co-reactant": "H₂ [hydrogen]", "series": ["Selective deposition: each precursor, with no inhibitor, on two surfaces. The first is bare Mo(110), and the second is amorphous SiO₂ with 4.1 F per nm²", "Selective deposition: MoCl₅ [molybdenum pentachloride], with no inhibitor, on two surfaces. The first is bare Mo(110), and the second is each member in turn"], "method": "Plane-wave PAW DFT, on periodic slabs. Learned potentials quenched any glass and proposed the poses and paths, and r²SCAN+rVV10 refined the lowest, so it gives the structures, bond lengths and charges. The other functionals' energies are single points on those structures, with hybrids only where the slab has a gap. A lower pose or path may exist, and only a few sorts of first reaction were searched.", "known_errors": "Such calculations failed our test of whether they predict a measured selectivity. A kinetic rule, which we fixed beforehand, turned their energies into a call of growth on one surface, on the other, or with no selectivity. It was right for 22 of 50 published cases (44%), where always saying “no selectivity” is right for 25. Of the 25 selective cases it got 6 and had 3 backwards, and it called 9 of the other 25 selective. Where all the functionals agreed it was right for 19 of 38. On 24 further cases it got 11, as does that same guess. This tests the slabs, the energies and that rule together, and says nothing of any one energy's accuracy. The simpler comparisons of rates that are given here weren't tested themselves, and neither they nor the methods' agreement should be read as a forecast of whether or where a film grows. Each surface is one small, ideal patch, which is taken to stay as it is. A rate is that of the most reactive site that was found, however scarce, so a face with few such sites can seem as reactive as one with many. Steps, grain boundaries, dirt, later reactions, the precursor's decomposition in the gas and the growth of nuclei are left out, so a ratio of first steps' rates isn't a film's selectivity. This method's transition states missed our check against measurements: r²SCAN+rVV10 put 18 of 19, mostly of small molecules on silicon and metals, lower against the gas than experiments do, and was off by 0.38 eV on average (76% of their mean size, or 3.7 decades in a rate at 250 °C), and rev-vdW-DF2 by 0.30 eV (59%). A second check judged r²SCAN+rVV10's mean errors by pass marks that we fixed beforehand. Its measurements are mostly of small molecules, and its desorptions mostly of weakly bound ones, near 200 K. The 55 free-energy barriers to desorption from metals were 22% off, mostly too high, which passes, but is no better than guessing one value for all (rev-vdW-DF2 was 30% off, mostly too low, and misses). Without Au and Ag r²SCAN+rVV10's error is 32%, which would miss. The 31 on bare oxides and graphite were 18% off, which passes (rev-vdW-DF2 was 29% off, and misses). The 20 prefactors of desorption were 1.5 decades off, mostly too high, which only just passes, but is no better than guessing one value for all. The 16 free-energy barriers to a first reaction on metals were 26% off, mostly too low, which misses (rev-vdW-DF2 was 26% off, mostly too low, and misses). The 14 free-energy barriers to a layer's decomposition on metals were 51% off, mostly too high, which misses, and is no better than guessing one value for all (rev-vdW-DF2 was 50% off, and misses). The worst was four times too high, in a perfect layer that left its fragments no free site, and 3 more layers gave no value. The 10 chances that a precursor reacts at a collision were 4.2 decades off, too high in 8, which misses, and is no better than guessing one value for all (rev-vdW-DF2 was 4.0 decades off, too high in 8, and misses). About half of those references are our estimates from the dose that saturates a face, whereas the calculation is for its best site. The 12 chances that H₂ or CH₄ reacts at a collision with a metal were 1.6 decades off, too high in 12, which passes (rev-vdW-DF2 was 1.0 decades off, too high in 10, and passes). The 43 full layers' densities were 27% off, which misses. On metals the outcome was right for 42 of 43 molecules that react on heating, and 18 of 27 that leave whole, which misses. Another 5 of its slowest cases hadn't ended. No rate was checked for a precursor of Mo, Ru or Hf, on a native oxide, or for any precursor on a layer. The fluorinated SiO₂ slab isn't in its lowest form. The values here count from the slab as it was prepared, unless they say otherwise.", "definitions": "Energies are electronic ones, in eV, with no zero-point term. A binding energy, a top and a reaction energy count from the surface and the molecule apart, and are negative where they lie lower. A reaction's top is its highest saddle, or what stands in for one, and its products may lie higher still. Its barrier is that top above the whole molecule's bound state, as it's given. No barrier was searched between that state and the gas or a path's start, so the desorption barrier is taken as the binding's size. A reaction's values are those of the site where its path was followed, and its product may lie lower at another. A table of the fastest reaction's rates takes each method's own fastest at each temperature. A star marks what is bound to the surface, and ·H a molecule or ligand that has taken up a hydrogen.", "rates": {"about": "Rates are by transition-state theory, from each named method's energies on r²SCAN+rVV10's structures, with a value for each temperature. The spread is the range of the methods' logarithms. rev-vdW-DF2 and optB88-vdW are close kin, so their agreement shows little. Gases are ideal, with their translation, rigid rotation, symmetry number and spin. Calculated vibrations are r²SCAN+rVV10's harmonic ones, of the whole molecule and of the surface's light atoms that it engages. A small imaginary one counts as real, and any under 50 cm⁻¹ is raised to that. Estimated vibrations come from a rule of ours, which turns a gas's rigid motions into soft vibrations and is fitted to calculated ones, so their prefactors are only typical ones. On 919 calculated states, most of them outside that fit, it misses the free energy's thermal part by 12% on average (about 13-fold in a rate at 280 °C), and by far more with bulky ligands, so it's shifted to match a like calculated state where there is one. Every site is taken to cover 0.2 nm², to match the calculated one, to ignore its neighbours and to trap each molecule that strikes it while it's empty. Desorption follows from that by detailed balance. “At once” marks a constant over kT/h, about 10¹³ s⁻¹, where this theory fails and no spread is given. A reaction's rate is how fast an unreacted site is converted for good, if that were its only reaction. A product can fall back until its by-product leaves, or until a further step uses it up, which is assumed to take a second. Only the time that a site spends unreacted is counted, so a rate can exceed that step's. A reaction with no barrier, whose product lies below the bound molecule, is taken straight from the gas, with no wait as that molecule, so its rate is an upper limit. An H atom that splits off an arriving molecule on a metal is assumed not to return. The rate includes the wait for a molecule, so it can't exceed the collisions, and methods that all reach that limit may still differ on the barrier. Tunnelling, other conformers and a weakly bound molecule's free gliding are left out, so the spread isn't the whole error. These are single steps on an ideal face, and not rates of growth.", "celsius": [250, 400, 550], "pressures_Pa": {"precursor": 10, "co-reactant": 100}}, "surfaces": {"Mo(110)": {"is": "bare Mo(110)", "work_function_eV": {"r²SCAN+rVV10": 4.74}}, "fluorinated SiO₂": {"is": "amorphous SiO₂ with 4.1 F per nm²", "note": "This is one patch of 1.5 nm² of one glass, whose sites differ from each other and from other patches'. It has strained small rings, and hollows about 5 Å deep. Its highest filled level lies at its back.", "slab's_band_edges_from_the_vacuum_eV": {"r²SCAN+rVV10": {"highest_filled": -8.84, "lowest_empty": -2.34}, "HSE06-D3(BJ)": {"highest_filled": -9.82, "lowest_empty": -2.16}}}}, "precursor_on_the_clean_surfaces": {"Mo(110)": {"cell": "1.12 nm², 64 atoms before the gas, 3×3 k-points and 510 eV", "doubts": ["Some of these results are doubtful; see the notes after them."], "whole_molecule": {"held_by": "4 bonds between its Mo and the face's Mo and 8 bonds between its Cl and the face's Mo", "shortest_distances_Å": {"its Mo to the face's Mo": 2.58, "its Cl to the face's Mo": 2.41}, "its_most_stretched_bond": "Mo–Cl, by 16%", "bader_charge_of_the_bound_molecule_e": -1.8, "binding_energy_eV": {"r²SCAN+rVV10": -6.78, "rev-vdW-DF2": -6.31, "optB88-vdW": -6.23, "spread": "0.55 eV (8%)"}, "vibrations": "calculated", "desorption": {"log10_prefactor_per_second_at_400_C": 17.4, "log10_rate_constant_per_second": {"r²SCAN+rVV10": [-46.6, -32.3, -23.3], "rev-vdW-DF2": [-42.0, -28.8, -20.4], "optB88-vdW": [-41.3, -28.2, -19.9], "spread": [5.3, 4.1, 3.4]}}}, "fastest_reaction_by_r²SCAN+rVV10_at_400_C": {"equation": "MoCl₅ → MoCl₄* + Cl*", "doubts": ["Some of these results are doubtful; see the notes after them."], "sort": "scission of its Mo–Cl bond", "bader_charge_of_the_gas's_atoms_at_its_end_e": -2.19, "vibrations": "calculated", "notes_on_the_results": {"doubts": ["No barrier was found on the path to its product, so its rate is an upper limit."]}}, "log10_rate_of_the_fastest_reaction_per_site_per_second": {"r²SCAN+rVV10": [4.1, 4.1, 4.0], "rev-vdW-DF2": [4.1, 4.1, 4.0], "optB88-vdW": [4.1, 4.1, 4.0], "spread": [0.0, 0.0, 0.0]}, "notes_on_the_results": {"doubts": ["The search for poses also met a reacted state (MoCl₅ → MoCl₃* + Cl* + Cl*) at about -7.7 eV in r²SCAN+rVV10, below the bound molecule and every product on the surface that is given. No path to it is given, so the molecule may be held more firmly than these values and rates suggest."]}}, "fluorinated SiO₂": {"cell": "1.45 nm², 95 atoms before the gas, 1×1 k-points and 570 eV", "whole_molecule": {"held_by": "no bond or hydrogen bond, going by distances", "shortest_distances_Å": {"its Cl to the face's Si": 3.63}, "bader_charge_of_the_bound_molecule_e": 0.04, "binding_energy_eV": {"r²SCAN+rVV10": -0.67, "rev-vdW-DF2": -0.52, "optB88-vdW": -0.83, "HSE06-D3(BJ)": -0.89, "spread": "0.37 eV (55%)"}, "vibrations": "calculated", "desorption": {"log10_prefactor_per_second_at_400_C": 16.9, "log10_rate_constant_per_second": {"r²SCAN+rVV10": [11.8, 13.0, "at once"], "rev-vdW-DF2": ["at once", "at once", "at once"], "optB88-vdW": [10.3, 11.8, 12.7], "HSE06-D3(BJ)": [9.7, 11.4, 12.4]}}}, "fastest_reaction_by_r²SCAN+rVV10_at_400_C": {"equation": "F* + MoCl₅ → Cl* + MoFCl₄", "sort": "a swap of its Cl for the face's F", "lengths_at_its_top_Å": {"F–Si, parting": 1.74, "Mo–F, forming": 2.18, "Cl–Si, forming": 2.43}, "barrier_eV": {"r²SCAN+rVV10": 1.14, "rev-vdW-DF2": 1.08, "optB88-vdW": 1.21, "HSE06-D3(BJ)": 1.34, "spread": "0.26 eV (23%)"}, "top_eV": {"r²SCAN+rVV10": 0.47, "rev-vdW-DF2": 0.56, "optB88-vdW": 0.38, "HSE06-D3(BJ)": 0.45, "spread": "0.18 eV (38%)"}, "reaction_energy_with_the_by_product_in_the_gas_eV": {"r²SCAN+rVV10": 0.44, "rev-vdW-DF2": 0.42, "optB88-vdW": 0.42, "HSE06-D3(BJ)": 0.43, "spread": "0.02 eV (5%)"}, "desorption_barrier_of_the_by_product_eV": {"r²SCAN+rVV10": 0.26, "rev-vdW-DF2": 0.18, "optB88-vdW": 0.37, "HSE06-D3(BJ)": 0.37, "spread": "0.19 eV (73%)"}, "vibrations": "calculated", "log10_prefactor_per_second_at_400_C": 12.0}, "log10_rate_of_the_fastest_reaction_per_site_per_second": {"r²SCAN+rVV10": [-6.5, -5.3, -4.5], "rev-vdW-DF2": [-7.4, -6.0, -5.1], "optB88-vdW": [-5.7, -4.7, -4.0], "HSE06-D3(BJ)": [-6.4, -5.2, -4.4], "spread": [1.7, 1.3, 1.1]}, "other_reactions": [{"equation": "MoCl₅ → MoCl₄* + Cl*, opening one of the face's Si–O bonds", "r²SCAN+rVV10": {"top_eV": 0.58}, "notes_on_the_results": {"doubts": ["At 400 °C its product mostly falls back."]}}, {"equation": "MoCl₅ → MoCl₄* + Cl*", "r²SCAN+rVV10": {"top_eV": 2.02}}]}}, "co_reactant_on_the_clean_surface": {"Mo(110)": {"cell": "1.12 nm², 64 atoms before the gas, 3×3 k-points and 510 eV", "whole_molecule": {"held_by": "2 bonds between its H and the face's Mo", "shortest_distances_Å": {"its H to the face's Mo": 1.88}, "its_most_stretched_bond": "H–H, by 17%", "bader_charge_of_the_bound_molecule_e": -0.17, "binding_energy_eV": {"r²SCAN+rVV10": -0.5, "rev-vdW-DF2": -0.4, "optB88-vdW": -0.35, "spread": "0.15 eV (30%)"}, "vibrations": "calculated", "desorption": {"log10_prefactor_per_second_at_400_C": 14.4, "log10_rate_constant_per_second": {"r²SCAN+rVV10": [10.2, 11.2, 11.7], "rev-vdW-DF2": [11.1, 11.9, 12.3], "optB88-vdW": [11.6, 12.3, 12.6], "spread": [1.4, 1.1, 0.9]}}}, "fastest_reaction_by_r²SCAN+rVV10_at_400_C": {"equation": "H₂ → H* + H*", "doubts": ["Some of these results are doubtful; see the notes after them."], "sort": "scission of its H–H bond", "lengths_at_its_top_Å": {"H–H, parting": 1.06}, "bader_charge_of_the_gas's_atoms_at_its_end_e": -0.98, "barrier_eV": {"r²SCAN+rVV10": 0.05, "rev-vdW-DF2": 0.07, "optB88-vdW": 0.08, "spread": "0.03 eV"}, "top_eV": {"r²SCAN+rVV10": -0.45, "rev-vdW-DF2": -0.34, "optB88-vdW": -0.27, "spread": "0.18 eV (40%)"}, "reaction_energy_eV": {"r²SCAN+rVV10": -1.62, "rev-vdW-DF2": -1.41, "optB88-vdW": -1.33, "spread": "0.29 eV (18%)"}, "vibrations": "calculated", "log10_prefactor_per_second_at_400_C": 13.0, "notes_on_the_results": {"doubts": ["By r²SCAN+rVV10 at 400 °C its H could return within a second, so its rate holds only if that H is carried off."]}}, "log10_rate_of_the_fastest_reaction_per_site_per_second": {"r²SCAN+rVV10": [6.2, 6.2, 6.1], "rev-vdW-DF2": [6.2, 6.1, 6.0], "optB88-vdW": [6.2, 6.0, 5.9], "spread": [0.0, 0.2, 0.2]}}}, "comparison": {"about": "These are calculated steps on ideal slabs, and no forecast of whether or where a film grows, even where the methods agree. A rule that we built on such steps called 22 of 50 published cases of selective deposition rightly (44%), where always saying “no selectivity” gets 25. What follows comes from the same states as the rates above. The precursor's uptake is how often an empty site gains it for at least a second. Where the bound molecule stays that long, every collision is assumed to count, less any that a calculated saddle before that state turns back. Otherwise it's the collisions times the chance of its likeliest reaction that leaves its central atom there. It has a range where a product can fall back or carry that atom off, or where the whole molecule, if it ignored its neighbours, would fill most sites but leaves within a second, as the further step that uses that state up takes a second or no time. Where r²SCAN+rVV10 has a by-product leave within that second, its calculated exit is the further step, and gives no range.", "log10_of_the_precursor's_uptake_on_Mo(110)_over_that_on_fluorinated SiO₂": {"r²SCAN+rVV10": ["10.7 to 13.8", "9.4 to 14.8", "8.6 to 15.4"], "rev-vdW-DF2": ["11.5 to 15.2", "10.1 to 15.8", "9.1 to 16.2"], "optB88-vdW": ["9.8 to 13.0", "8.8 to 14.1", "8.0 to 14.9"], "spread": [2.2, 1.7, 1.3]}, "at_400_C": "By r²SCAN+rVV10, on Mo(110) the precursor binds by 6.8 eV and stays, and is assumed to be taken up at every collision, which is an upper limit, as any barrier on its way in is left out. On fluorinated SiO₂ the precursor is taken up by reacting (MoCl₅ → MoCl₄* + Cl*, opening one of the face's Si–O bonds), at under 10^-10 s⁻¹, or at about 10^-5 s⁻¹ if the product of another path (F* + MoCl₅ → Cl* + MoFCl₄), which can fall back or desorb, is used up at once. On fluorinated SiO₂ that reaction may have an easier way than the one that is given, so the rate may be too low. Its calculated uptake is at least tenfold faster on Mo(110) by all 3 methods."}, "run_times": {"about": "Measured hours of all the calculations that this pair draws on, most of which other records share. A card is a GPU.", "programs": ["dft", "dft", "PET-MAD-S 1.6.0", "simple-dftd3 1.7"], "r²SCAN+rVV10": {"core_hours": 491.4}, "rev-vdW-DF2": {"core_hours": 16.84}, "optB88-vdW": {"core_hours": 14.93}, "HSE06-D3(BJ)": {"core_hours": 25.52, "card_hours": 0.01}, "searches, and other runs": {"core_hours": 58.96, "card_hours": 0.06}}}